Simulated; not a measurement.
{"film": "amorphous In–Ga–Zn oxide (In:Ga:Zn = 1:3:2)", "defect": "an added O₂ molecule", "series": "O₂ molecules in amorphous In–Ga–Zn oxide (In:Ga:Zn = 1:3:2), from site to site", "method": "Plane-wave PAW DFT in our DFT code, at the one k-point (¼, ¼, ¼) and at the film's own fixed lattice. r²SCAN found the structures, with the middle of a smooth cutoff at 330 eV in the searches and then at 540 eV. HSE06, DD-PBE0 and HISS are single points at those structures, at 510 eV. DD-PBE0 has 1/ε∞ = 0.294 of exact exchange, by the film's calculated ε∞, and HISS is a double range-separated hybrid. An even number of electrons was relaxed without spin, and then tested for a lower magnetic state in r²SCAN, but not in the hybrids. \"HSE06, relaxed\" is no single point, but has each structure converged again in HSE06. At each charge DFT relaxed starting structures about the site. Where a first round of those gave a form of the wanted sort, with an even number of electrons, a learned potential proposed more. The lowest form of that sort was taken, which needn't be the lowest in the cell. Where hops were searched, it then settled, step by step, into any lower minimum that it reaches with its charge kept, either over less than 0.2 eV or, if that minimum is no hop away, by a way no higher than its lowest hop. The film wasn't annealed about it. The two added O stay bonded: as a molecule at 0, a superoxide at −1 and a peroxide at −2. Unlike other even forms, the molecule was relaxed with spin, as a triplet, and has to keep at least 1.4 of its spin of 2 on its own atoms. Two separate added O may lie lower, and so may the charge −4, as two oxide ions. The first starts lay within about 3.5 Å of the chosen O, and were followed wherever they relaxed to. No dispersion correction was added, which would lower a molecule's energy in the film. Its turning and rattling are treated as harmonic vibrations, which is crude in a wide void. A formation energy has the Fermi level at the same method's conduction edge, counts O from ½O₂ at rest, and has Kumagai and Oba's correction for a charge's images. A level (q/q′) is the Fermi level at which those charges' lowest forms tie. Unless they say otherwise, levels are counted from the same method's conduction edge in the perfect cell, with its atoms at rest, so a positive one is in the band. The valence edge is that cell's highest filled level, and a level under it means that the holes would rather be in the band. Two charges' forms may lie at different places, and what is calculated from both then includes the energy of that move. The edges are from a 2×2×2 mesh through Γ. Electrons that spread over more than a quarter of the atoms are the band's, and give no value. Atoms' charges and spins, lengths and harmonic wavenumbers are r²SCAN's, the last with all but the defect's own atoms held. A free energy adds the ideal gases, those atoms' modes and an O₂'s spin states, less the chosen O's three modes for each O of the film that those atoms include or replace, and no other change in the film's vibrations or edges. To see whether the glass itself had relaxed, each of r²SCAN's forms was undone and relaxed, which can miss a gain. A form one hop away wasn't, and may include one. It's the end of a hop that was recorded, and others may end lower. In, Ga and Zn count as bonded to O, F or N within 2.65, 2.35 and 2.5 Å, and to Cl within 0.35 more. Two anions are bonded within 2.1 Å, or 2.3 with Cl. A metal's count of O leaves out an added O₂. Its bond to O is broken or made if it passes that length by 0.15 Å on both sides. Coordinates are in Å from the middle of the defect's anions, or from the O that has most of a lone hole, as are a form's distances to the chosen site and to other forms. The film's change leaves out any atom that is added or taken out, with its bonds.", "film's_making": "The film is modelled by 8 cubic, periodic and stoichiometric cells of 168 atoms, with no surface and no hydrogen of their own. A learned potential cooled each from a melt, at 10 K/ps from 1,900 to 700 K, at no pressure. r²SCAN relaxed the cells to zero pressure, though a cube keeps a shear stress of about 1 GPa, and aged them: it put a vacancy (neutral, and +2) or a proton at each O, or a hydride beside each metal atom, relaxed, undid that and relaxed again, and kept any form that was over 0.04 eV lower with no O–O or metal–metal bond. A wider search can still find lower ones. A sputtered or ALD film isn't made so, and its structure may differ.", "known_errors": "At 30 sites of ten such defects in three compositions, r²SCAN's search was repeated with up to twice the starts and other random shakes. Of their 55 forms, 51 kept their energy within 0.05 eV. The other four differed by 0.3 to 0.5 eV (20 to 35% of r²SCAN's mean gap), two each way, so a search can miss a lower form. In cells four times as large, relaxed again in r²SCAN at the lower cutoff and with no new search, 55 formation energies moved by 0.13 eV, and 39 levels by 0.12 (root mean squares; both about 9% of that gap). Those of charged added O, of two holes and of two trapped electrons moved by up to 0.5. At the same structures, 16 r²SCAN levels differed in VASP by 0.04 eV, and 47 formation energies by 0.08 (root mean squares; 3 and 6% of that gap). From each method's conduction edge, 27 two-electron levels of added O, and of N, F or Cl in an O's place, lay on average 0.60 eV higher in r²SCAN than in the RPA with G₀W₀'s edge, and 0.42 higher in HSE06 (20 and 14% of G₀W₀'s gap). DD-PBE0's and HISS's differed from the RPA's by 2 and 4% of it (root mean squares).", "lab_check": "No energy or level of this defect in an amorphous film was compared with a measurement, so those and their trends with composition are unchecked. We found no sound measured energy of a peroxide of In, Ga or Zn. In crystals, the enthalpies of making Li₂O₂, SrO₂ and BaO₂ from their metals' oxides and O₂ were compared with measured ones, at 298 K and with r²SCAN's harmonic modes. HSE06's were too high by 0.29 eV for each added O (a root mean square; 49% of their size), which misses our bar of 0.2 eV, DD-PBE0's by 49%, HISS's by 41% and r²SCAN's by 27%. HSE06's changes between metals were off by 17% of the measured changes, within our bar of 50%. HSE06's gap of amorphous InGaZnO₄ is 21% under measured ones, and DD-PBE0's and HISS's are 8 to 9% over.", "cell": {"atoms": "In12 Ga36 Zn24 O96", "side_Å": 12.92, "film's_density_g/cm³": 5.48}, "site": "cell 4, site 124, an O that was chosen beside its cell's widest void", "cell's_gap_eV": {"r²SCAN": 1.77, "HSE06": 2.94, "DD-PBE0": 4.08, "HISS": 3.84, "HSE06, relaxed": 2.99}, "calculated_static_permittivity_in_the_correction": 11.3, "charges": [{"charge": "0", "starting_structures": "28", "it_is": "a triplet O₂ molecule", "bonds": ["O–O at 1.203 Å"], "its_anions": [{"atom": "O", "its_metals_(and_how_many_O_each_has)": "none", "Bader_charge_e": -0.07, "spin": 0.92}, {"atom": "O", "its_metals_(and_how_many_O_each_has)": "none", "Bader_charge_e": -0.04, "spin": 0.92}], "from_the_chosen_site_Å": 2.86, "film's_change": {"furthest_move": "O by 0.13 Å"}, "atoms_within_3.5_Å_xyz": "O -0.45 0.26 -0.31; O 0.45 -0.26 0.31; O -1.44 1.30 2.01; O 0.46 2.76 -0.10; O -1.45 -1.78 1.72; O -1.84 -1.91 -1.25; O 1.66 0.96 -2.26; Zn -2.32 -0.23 -1.94; O 2.41 -1.91 -0.40; In 2.95 0.03 -0.95; Ga -0.95 2.79 1.04; Zn -2.79 -0.13 1.57; O 2.91 1.10 0.88; O -1.04 0.91 -2.98; In 0.16 2.45 -2.24; O 1.62 -1.49 2.52; O -3.31 0.58 -0.36", "its_own_atoms'_wavenumbers_cm⁻¹": [1589, 211, 175, 162, 133, 76], "formation_energy_eV": {"r²SCAN": 0.42, "HSE06": 0.83, "DD-PBE0": 0.81, "HISS": 0.75, "HSE06, relaxed": 0.83}, "to_add_for_a_free_energy_eV": {"against": "0.2 bar of O₂", "100 °C": 0.63, "250 °C": 0.86}}, {"charge": "−1", "starting_structures": "14, of which 1 shared their charge with a band, or had another spin on the molecule", "it_is": "a superoxide ion", "bonds": ["O–O at 1.336 Å"], "its_anions": [{"atom": "O", "its_metals_(and_how_many_O_each_has)": "Ga at 2.10 Å (4 O)", "Bader_charge_e": -0.51, "spin": 0.35}, {"atom": "O", "its_metals_(and_how_many_O_each_has)": "none", "Bader_charge_e": -0.33, "spin": 0.55}], "from_the_chosen_site_Å": 2.54, "film's_change": {"furthest_move": "O by 1.05 Å", "move_over_0.5_Å": "1 O", "bonds_broken": "1 Ga–O"}, "atoms_within_3.5_Å_xyz": "O 0.46 -0.01 -0.48; O -0.46 0.01 0.48; Ga -0.46 1.54 -1.56; O -1.66 0.09 -1.95; Ga 2.54 -0.46 0.71; O 1.86 0.87 1.78; O 1.52 -1.92 1.21; O 0.39 2.70 -0.38; O -0.85 -2.62 -0.75; Zn -0.56 -1.43 -2.42; Zn -2.39 -1.69 0.19; Ga 0.92 -2.88 -0.21; Ga 1.68 2.45 0.87; O -3.08 -0.03 0.81; O 3.07 0.16 -1.00; Zn 0.71 0.11 3.26; O 1.04 -0.81 -3.20; O -1.15 -0.67 3.19; O -2.14 2.50 -1.12", "its_own_atoms'_wavenumbers_cm⁻¹": [1137, 366, 277, 223, 188, 170], "highest_filled_Kohn–Sham_level,_where_it's_over_the_valence_edge_and_lies_at_the_defect,_from_the_conduction_edge_eV": {"r²SCAN": -0.74, "HSE06": -2.05, "DD-PBE0": -3.24, "HISS": -3.19, "HSE06, relaxed": -1.85}, "formation_energy_eV": {"r²SCAN": 0.4, "HSE06": 0.59, "DD-PBE0": 0.06, "HISS": 0.0, "HSE06, relaxed": 0.55}, "of_which_the_images'_correction_in_r²SCAN_eV": 0.14, "to_add_for_a_free_energy_eV": {"against": "0.2 bar of O₂", "100 °C": 0.7}}, {"charge": "−2", "starting_structures": "40", "it_is": "a peroxide ion", "bonds": ["O–O at 1.460 Å"], "its_anions": [{"atom": "O", "its_metals_(and_how_many_O_each_has)": "Ga at 1.90 Å (3 O), Ga at 1.94 Å (4 O)", "Bader_charge_e": -0.73}, {"atom": "O", "its_metals_(and_how_many_O_each_has)": "Ga at 2.05 Å (4 O), Ga at 2.15 Å (4 O)", "Bader_charge_e": -0.69}], "from_the_chosen_site_Å": 2.75, "film's_change": {"furthest_move": "O by 1.81 Å", "move_over_0.5_Å": "5 O and 2 Zn", "bonds_broken": "1 In–O, 3 Ga–O and 2 Zn–O", "bonds_made": "1 In–O, 1 Ga–O and 2 Zn–O"}, "its_own_atoms'_wavenumbers_cm⁻¹": [909, 608, 417, 347, 301, 282], "formation_energy_eV": {"r²SCAN": 0.16, "HSE06": 0.14, "DD-PBE0": -0.85, "HISS": -0.81, "HSE06, relaxed": 0.06}, "of_which_the_images'_correction_in_r²SCAN_eV": 0.41, "to_add_for_a_free_energy_eV": {"against": "0.2 bar of O₂"}}], "between_the_charges'_forms_in_r²SCAN_Å": {"0 and −1": 5.1, "0 and −2": 4.0, "−1 and −2": 2.5}, "levels_from_the_conduction_edge_eV": {"(0/−2)": {"r²SCAN": -0.13, "HSE06": -0.35, "DD-PBE0": -0.83, "HISS": -0.78, "HSE06, relaxed": -0.38}, "(0/−1)": {"r²SCAN": -0.02, "HSE06": -0.25, "DD-PBE0": -0.74, "HISS": -0.76, "HSE06, relaxed": -0.28}, "(−1/−2)": {"r²SCAN": -0.24, "HSE06": -0.44, "DD-PBE0": -0.91, "HISS": -0.81, "HSE06, relaxed": -0.48}}, "correlation_energy_U,_the_second_electron's_level_less_the_first's_eV": {"r²SCAN": -0.22, "HSE06": -0.19, "DD-PBE0": -0.17, "HISS": -0.05, "HSE06, relaxed": -0.2}, "stablest_of_these_charges_at_the_conduction_edge,_before_any_hop": {"r²SCAN": "−2", "HSE06": "−2", "DD-PBE0": "−2", "HISS": "−2", "HSE06, relaxed": "−2"}, "those_methods_agree_on_it": true, "note_on_the_runs": "A run of rough relaxations has up to four, with the time of all and the steps of the longest.", "run_times": ["rough r²SCAN relaxations of a search, in our DFT code, 7 runs (170 atoms): 760 to 3,046 s each on 8 vCPUs (AMD EPYC, Intel Xeon).", "rough r²SCAN relaxations of a search, in our DFT code, 29 runs (168 to 170 atoms): 104 to 2,096 s each on 4 vCPUs (AMD EPYC, Intel Xeon).", "relaxations with a learned potential, and not DFT, 2 runs (170 atoms): 7 s each on one shared H100.", "r²SCAN relaxation and single point, in our DFT code (170 atoms): 1,018 s on 16 vCPUs (Intel Xeon).", "single points in HSE06, DD-PBE0, HISS, with the search for lower states, in our DFT code, 3 runs (170 atoms): 41 to 181 s each on one H100.", "HSE06 relaxation and single point, in our DFT code, 3 runs (170 atoms): 33 to 93 s each on one H100.", "r²SCAN force constants by finite differences, in our DFT code, 4 runs (168 to 170 atoms): 603 to 2,795 s each on 8 vCPUs (AMD EPYC, Intel Xeon).", "r²SCAN relaxation and single point, in our DFT code, 2 runs (170 atoms): 449 to 743 s each on 8 vCPUs (Intel Xeon).", "the molecule O₂ in each method, in our DFT code (2 atoms): 68 s on one H200.", "rough r²SCAN relaxations of a search, in our DFT code (168 atoms): 7 s on one H200.", "r²SCAN relaxation and single point, in our DFT code (168 atoms): 17 s on one H200.", "single points in HSE06, DD-PBE0, HISS, with the search for lower states, in our DFT code (168 atoms): 49 s on one H200.", "HSE06 relaxation and single point, in our DFT code (168 atoms): 21 s on one H200.", "single points in r²SCAN, HSE06, DD-PBE0, HISS, with the search for lower states, in our DFT code (168 atoms): 129 s on one H200.", "single points in HSE06, with the search for lower states, in our DFT code (168 atoms): 38 s on one H200."]}